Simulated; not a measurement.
{"formula": "VNiPt6", "space_group": "P4/mmm", "property": "electric field gradients and quadrupole couplings", "method": {"name": "r²SCAN", "program": "our DFT code", "known_error": "These runs use our DFT code's usual PAW data, as the ground state did."}, "notes": ["The gradients are for atoms at rest. Vzz is the tensor's principal value of largest size. A coupling is the size of eQVzz/h, for the isotope's tabulated quadrupole moment Q (Stone, IAEA, INDC(NDS)-0833, 2021). A site's number counts its element's sites in the structure's order.", "Spin–orbit coupling is left out, which can move the gradients at and beside Pt. In our tests it moved some heavy elements' by next to nothing, and Bi's in Bi₂Se₃ by over half.", "The gradients are those of the magnetic state, whose order, uneven filling of the orbitals or slight distortion can give a site a gradient or an asymmetry that the structure's symmetry forbids. Where it makes a site's atoms differ, the largest is given. An NQR line leaves out the hyperfine field of that order, which would split it.", "The remaining notes are on the crystal's structure and ground state.", "r²SCAN can give a metal moments that are too large, or that the real one lacks, and can choose the wrong order."], "caution": "Some of these results are doubtful; see the notes after them.", "values": {"sites": {"V": {"Vzz_1e21_V_per_m2": -0.36, "asymmetry": 0.0, "isotope": "51V", "quadrupole_coupling_size_MHz": 0.45, "highest_NQR_line_MHz": 0.097}, "Ni": {"Vzz_1e21_V_per_m2": -9.73, "asymmetry": 0.0, "isotope": "61Ni", "quadrupole_coupling_size_MHz": 38.1, "highest_NQR_line_MHz": 19.1}, "Pt1": {"Vzz_1e21_V_per_m2": -8.98, "asymmetry": 0.0, "Vzz_axis": "along c"}, "Pt2": {"Vzz_1e21_V_per_m2": -1.27, "asymmetry": 0.0, "Vzz_axis": "along c"}, "Pt3": {"Vzz_1e21_V_per_m2": -4.65, "asymmetry": 0.0, "Vzz_axis": "at right angles to c"}}}, "structure": {"cell": {"a": 3.875, "c": 7.725}, "sites": [["V", "1a", 0, 0, 0], ["Ni", "1b", 0, 0, 0.5], ["Pt", "1c", 0.5, 0.5, 0], ["Pt", "1d", 0.5, 0.5, 0.5], ["Pt", "4i", 0, 0.5, 0.248]], "relaxed_in": "r²SCAN", "starting_structure": "a calculated one from the Alexandria database"}, "ground_state": {"method": "r²SCAN", "program": "our DFT code", "energy_above_hull_meV_per_atom": 0, "magnetic_order": "antiferromagnetic"}, "notes_on_the_results": {"notes": ["By Löwdin's projections in our DFT code, Pt1's d orbitals hold 8.92 electrons, and dxy + dx²−y² − (dxz + dyz)/2 − dz² is +0.02, with z along the axis of Vzz; Pt2's d orbitals hold 8.98 electrons, and dxy + dx²−y² − (dxz + dyz)/2 − dz² is +0.08, with z along the axis of Vzz; Pt3's d orbitals hold 8.95 electrons, and dxy + dx²−y² − (dxz + dyz)/2 − dz² is +0.06, with z along the axis of Vzz. These counts move charge from anions to cations, so they compare only between sites with like neighbours, and to about 0.03 electron. A positive imbalance makes Vzz more positive, but uneven p orbitals, which aren't counted, often outweigh it.", "The gradient at Pt1, Pt2 and Pt3 is what is left of large parts that cancel.", "The gradient at Ni is less sure than the known error says. In our repeats of gradients over 0.3 × 10²¹ V/m² that passed our other checks, our DFT code's and VASP's sizes differed by over a quarter at 17 of 48 sites of Ni, against 4% of the sites of most other elements.", "At V and Ni, a coarser mesh of k-points may change the gradient by up to a quarter, or by 0.04 × 10²¹ V/m² where it is small.", "We haven't compared a gradient at Pt1, Pt2 and Pt3 with measurement, so the known error doesn't cover it."]}, "run_times": {"this_property": ["Our DFT code, r²SCAN single point with electric field gradients (16 atoms, 768 k-points, spin-polarised): 96 s on 16 vCPUs (Intel Xeon).", "Our DFT code, r²SCAN single point with electric field gradients on a coarser k-mesh as a check (16 atoms, 392 k-points, spin-polarised): 5.8 min on 4 vCPUs (Intel Xeon).", "Our DFT code, r²SCAN single point (16 atoms, 392 k-points, spin-polarised): 41 s on 16 vCPUs (AMD EPYC).", "Together these used 60 vCPU-minutes."]}}